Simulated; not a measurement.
{"formula": "GdPdPtIn", "space_group": "P6_3mc", "property": "Mössbauer parameters", "of": {"nucleus": "155Gd"}, "method": {"name": "r²SCAN", "program": "dft", "known_error": "In our tests its isomer shifts missed 17 measured ones by 0.02 mm/s on average, of a range of 0.7."}, "notes": ["The parameters are for atoms at rest. Velocities are for the γ ray of 86.5 keV. The coupling is eQVzz, for the ground level's tabulated quadrupole moment Q of +1270 mb (Stone, IAEA, INDC(NDS)-0833, 2021).", "The isomer shift is against a source in SmPd₃, from the density at the nucleus by a straight line that is fitted to the measured shifts of 17 sites. Thirteen of those sites are in closely related silicides, and none is in an oxide. In our tests on three metals, Vzz was 0.4 to 1.6 times the measured one.", "Spin–orbit coupling is left out, which can move the gradients at and beside Gd, Pt and In. In our tests it moved some heavy elements' by next to nothing, and Bi's in Bi₂Se₃ by over half.", "The gradients are those of the magnetic state, whose order, uneven filling of the orbitals or slight distortion can give a site a gradient or an asymmetry that the structure's symmetry forbids.", "The remaining notes are on the crystal's structure and ground state.", "r²SCAN can choose the wrong magnetic order in a metal."], "caution": "The crystal's structure or ground state is in some doubt; see the notes after the results.", "structure": {"cell": {"a": 4.577, "c": 9.035}, "sites": [["Gd", "2b", "1/3", "2/3", 0], ["Pd", "2b", "1/3", "2/3", 0.3356], ["Pt", "2b", "1/3", "2/3", 0.6611], ["In", "2a", 0, 0, 0.2457]], "relaxed_in": "r²SCAN", "starting_structure": "a calculated one from the Open Quantum Materials Database"}, "values": {"sites": {"Gd": {"isomer_shift_mm_per_s": 0.3, "quadrupole_coupling_mm_per_s": -3.89, "Vzz_1e21_V_per_m2": -8.83, "asymmetry": 0, "Vzz_axis": "along c (along its bonds to Pd and Pt)"}}}, "ground_state": {"method": "r²SCAN", "program": "dft", "energy_above_hull_meV_per_atom": 0, "magnetic_order": "ferromagnetic", "kind_of_order_is_decided_in_this_method": false}, "notes_on_the_results": {"notes": ["No hyperfine field is given, since in our tests at Eu and Gd its contact part was 3 to 8 times the whole measured field.", "The remaining notes are on the crystal's structure and ground state.", "The magnetic order is undecided, since the lowest states are too close to rank with confidence."]}, "run_times": {"this_property": ["r²SCAN single point with electric field gradients, 2 runs (8 atoms, spin-polarised): 87 s (1,372 k-points) and 2.1 min (2,916 k-points) on 16 vCPUs (Intel Xeon)."]}}